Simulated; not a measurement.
{"formula": "Zr5AlSb3", "space_group": "P6_3/mcm", "property": "plasma frequency and Fermi velocity", "method": {"name": "r²SCAN", "program": "The DFT code and BoltzTraP2 26.3.1", "known_error": "In our tests on 28 metals, its plasma frequencies missed the measured ones by 13% in the median and were mostly too high, most of all in the magnets Fe and FeSn, at 1.7 and 2.6 times the measured."}, "notes": ["BoltzTraP2 interpolated the bands from 324 irreducible k-points. The sums over the Fermi surface are at 300 K, without spin–orbit coupling. The plasma frequency is Drude's, unscreened. All electrons are taken to have one mean free path λ, which isn't calculated. Correlations that make electrons heavier are left out."], "structure": {"cell": {"a": 8.691, "c": 5.842}, "sites": [["Zr", "4d", "1/3", "2/3", 0], ["Zr", "6g", 0.2702, 0, 0.25], ["Al", "2b", 0, 0, 0], ["Sb", "6g", 0.6124, 0, 0.25]], "relaxed_in": "r²SCAN", "starting_structure": "a calculated one from the Materials Project"}, "values": {"plasma_frequency_eV": 2.27, "rms_fermi_velocity_1e5_m_per_s": 2.98, "resistivity_times_mean_free_path_1e-16_ohm_m2": 32.1, "lowest_plasma_frequency_eV": 2.12, "highest_plasma_frequency_eV": 2.53, "resistivity_times_mean_free_path_along_best_axis_1e-16_ohm_m2": 28.9, "resistivity_times_mean_free_path_along_worst_axis_1e-16_ohm_m2": 34.0}, "ground_state": {"method": "r²SCAN", "program": "dft", "energy_above_hull_meV_per_atom": 0, "magnetic_order": "none"}, "notes_on_the_results": {"notes": ["The plasma frequency is 2.12 eV in the ab plane and 2.53 along c, with a root mean square of 2.27.", "The resistivity times λ is 34.0 × 10⁻¹⁶ Ω m² in the ab plane and 28.9 along c, with a harmonic mean of 32.1."]}, "run_times": {"this_property": ["r²SCAN single point with band energies, 7 runs (18 atoms, 175 k-points): from 10 s (bands at 30 k-points) to 33 s (bands at 320 k-points) on 16 vCPUs (AMD EPYC), summing to 2.7 min.", "BoltzTraP2, band interpolation and Boltzmann transport, 4 runs (18 atoms): from 3 s (6 bands, 60 irreducible k-points) to 4 s (7 bands, 324 irreducible k-points) on 4 vCPUs (AMD EPYC), summing to 14 s.", "Together these used 44 vCPU-minutes."]}}